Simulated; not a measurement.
{"formula": "Ba2ZnTaO6", "space_group": "Fm-3m", "property": "magnetic ordering temperature, exchange couplings and magnons", "method": {"name": "r²SCAN linear response, with a classical Monte Carlo", "program": "The DFT code and UppASD 6.0.2", "known_error": "Our tests had too few crystals with such spins to give its error, but a weak ferromagnet's temperature can be over ten times too high."}, "notes": ["These values belong to the calculated collinear order, which may well not be the real one, and another order would have others.", "The spins are turned slightly, with all the electrons free to relax, and the energy is mapped on E = −Σ J e·e over pairs of unit vectors, so a positive J favours parallel spins.", "The response is on a k-mesh of 729 points, with 112 empty bands and a smearing of 0.1 eV.", "The Curie–Weiss temperature is much rougher than an ordering temperature, and can have the wrong sign where couplings compete.", "The values leave out spin–orbit coupling.", "The remaining notes are on the crystal's structure and ground state.", "r²SCAN can give a metal moments that are too large, or that the real one lacks, and can choose the wrong order."], "caution": "Some of these results are doubtful; see the notes after them.", "structure": {"cell": {"a": 8.163}, "sites": [["Ba", "8c", 0.25, 0.25, 0.25], ["Zn", "4a", 0, 0, 0], ["Ta", "4b", 0.5, 0.5, 0.5], ["O", "24e", 0.2567, 0, 0]], "relaxed_in": "r²SCAN", "starting_structure": "a calculated one from the Alexandria database"}, "values": {"curie_temperature_K": null}, "ground_state": {"method": "r²SCAN", "program": "dft", "energy_above_hull_meV_per_atom": 82, "magnetic_order": "ferromagnetic"}, "notes_on_the_results": {"notes": ["None of the figures below is given as a value, since its spins lie on molecules or small clusters, whose atoms turn together, and the model takes each atom for a spin of its own.", "An oxide or a halide without a gap is often a false metal, whose couplings can be far from the real crystal's.", "In this calculation it is a metal. Its spins are O 0.16 μB, with what they induce around them.", "The chief couplings in meV, each with the first atom's number of such neighbours: O–O +3.02 (4 at 2.81 Å), +2.80 (4 at 2.96 Å), +7.82 (1 at 3.97 Å), −0.17 (4 at 4.08 Å), +3.40 (1 at 4.19 Å), −0.24 (16 at 5.00 Å), +0.80 (8 at 5.77 Å), +0.14 (4 at 5.77 Å). They are chosen by strength, number and nearness, and the strongest left out is O–O +1.03 (2 at 8.16 Å), −0.03 (4 at 8.16 Å).", "All of one atom's couplings add up to: O +44.4 meV. The model fades them out between 7 and 14 Å, and each sum is of the faded ones, though the chief couplings are given whole.", "In the model this order is stable against every small turn, so no spiral, canting or other order lies lower.", "In a classical Monte Carlo (UppASD) it orders at 144 K, against 172 K in mean field. Moments this small change their size as they turn, which the model leaves out, so the temperatures may be wrong by a factor of two or more. The Curie–Weiss temperature is +172 K.", "Magnons, by UppASD's linear spin-wave theory without anisotropy: their band is 754 meV wide, and the stiffness D of ħω = Dq² is 1680 meV Å². That is an exchange stiffness A of 4.8 pJ/m. The higher magnons would be broadened by the electrons' spin flips. The model holds these small moments at a fixed size, so its magnons may be far off.", "The remaining notes are on the crystal's structure and ground state.", "The crystal's carriers and moments are those of holes in its anions' p bands. A functional without exact exchange spreads such holes too far, and so can a hybrid on the same symmetric structure. A real crystal would probably trap them, on single anions or in bonds between two, and not be a magnetic metal.", "The moments vanish in a run with spin–orbit coupling, so the magnetic order that is given may exist only without it."]}, "run_times": {"this_property": ["r²SCAN single point (10 atoms, 5×5×5 k-mesh, spin-polarised, light settings): 9 s on 4 vCPUs (Intel Xeon).", "r²SCAN single point with exchange couplings (10 atoms, 9×9×9 k-mesh, spin-polarised): 8.7 min on 16 vCPUs (AMD EPYC).", "UppASD, classical Heisenberg Monte Carlo temperature scan with the model's ground state and spin waves (6 spins and 1,518 couplings per cell, supercells of some thousands of spins): 33 s on 16 vCPUs (Intel Xeon).", "Together these used 2.5 vCPU-hours."]}}